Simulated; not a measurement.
{"formula": "Sr6MgZn5", "space_group": "Cmmm", "property": "orbital make-up of the electronic states", "method": {"name": "r²SCAN, with Löwdin's projections of the states", "program": "our DFT code", "known_error": "In our tests on 61 crystals, our DFT code and VASP agreed within 0.05 eV on a centre and 1 point on a share nine times in ten, but another choice of orbitals often changes a share by 10 to 60% of itself, and typically moves a centre by 0.1 eV, or by 0.3 for an early metal's d and 0.7 for a metal's p."}, "notes": ["Our DFT code projects the states on free atoms' orbitals, made orthogonal by Löwdin's method, and our own script averages over energy, so counts and shares are approximate.", "A shell's centre is the mean energy of the middle 80% of its filled states, over all its element's atoms, and its marks are the means around their 10% and 90% points. Its count includes its share of the bonds, so a formally empty shell has one too.", "In our tests against measurement (in arXiv:1505.05245 and arXiv:2007.11150), r²SCAN put the d states of Zn and Cd 1.6 to 3.2 eV too high.", "Energies are from the Fermi level, and states are counted down to −17 eV. A shell may have gaps between its marks, so its centre is a mean and needn't be a level. Weight in a distant band can pull a mark far out, and the centre too.", "Densities of states are of both spins, and are converged to about 5%, except beside narrow peaks and in dips. Those at the Fermi level are averaged over about 0.1 eV, so beside a steep edge they take in its tail.", "The empty d shell of Sr is projected on for the shares, and not for the counts.", "The d shell of Sr is wide enough to take in part of the neighbours' states, so its weight at the Fermi level can be too high."], "caution": "Some of these results are doubtful; see the notes after them.", "values": {"filled_shells": {"Zn 3d": {"electrons_per_atom": 10.0, "centre_eV": -7.16, "lower_mark_eV": -7.2, "upper_mark_eV": -7.1}}, "states_at_the_fermi_level_per_eV_per_atom": 0.7, "mean_states_per_eV_per_atom_in_ranges_from_the_fermi_level": {"−1.5 to 0 eV": 0.6, "−0.3 to 0 eV": 0.71, "0 to 0.3 eV": 0.66, "0 to 1.5 eV": 0.58}, "shares_at_the_fermi_level_percent": {"Sr 4d": 59, "the rest": 41}, "states_at_the_fermi_level_per_eV_per_atom_of_its_element": {"Sr 4d": 0.83, "Zn 3d": 0.004}}, "structure": {"cell": {"a": 5.544, "b": 16.673, "c": 7.902}, "sites": [["Sr", "4k", 0, 0, 0.2634], ["Sr", "8n", 0, 0.3288, 0.2543], ["Mg", "2b", 0.5, 0, 0], ["Zn", "2c", 0.5, 0, 0.5], ["Zn", "4i", 0, 0.1556, 0], ["Zn", "4j", 0, 0.1667, 0.5]], "relaxed_in": "r²SCAN", "starting_structure": "a calculated one from the Alexandria database"}, "ground_state": {"method": "r²SCAN", "program": "our DFT code", "energy_above_hull_meV_per_atom": 49, "magnetic_order": "none"}, "notes_on_the_results": {"notes": ["Within 1.5 eV of the Fermi level the density of states, per eV and atom and averaged over about 0.1 eV, is highest (1.05) at −0.50 eV. It stays above half of that from −0.83 to +0.93 eV. Within 1.5 eV of the Fermi level it is lowest (0.22) at the lower end of that range.", "The rest of the states lies in shells that aren't named, such as most elements' outer s, or in no orbital, as between the atoms. At the Fermi level it is so large that the named shells are a poor description. Most metals' empty p shells aren't projected on, so their neighbours' counts and shares take in part of that weight."]}, "run_times": {"this_property": ["Our DFT code, r²SCAN single point with density of states, 2 runs (12 atoms, 245 k-points, 1,521-point k-mesh for the density of states): 48 to 51 s each on 16 vCPUs (AMD EPYC).", "Of these, the runs added for the analysis of the shells (methods run: r²SCAN) used 13 vCPU-minutes.", "Of these, the runs added for the analysis of the Fermi level (methods run: r²SCAN) used 14 vCPU-minutes.", "A calculation may also rest on runs that weren't added for it."]}}